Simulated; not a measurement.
{"formula": "Na4(O2)F6", "space_group": "P-1", "property": "effective masses", "method": {"name": "r²SCAN without spin–orbit coupling or phonons, as the bare bands' conductivity masses, averaged over each edge's carriers at 300 K", "program": "The DFT code and BoltzTraP2 26.3.1"}, "notes": ["A carrier's mass is the harmonic mean over directions.", "The distance to the next band is the least at one k-point, among the states within 0.1 eV of the edge.", "A density-of-states mass gives the effective density of states at 300 K, and can lie under the conductivity mass where a band isn't parabolic.", "Values are capped at 50 mₑ. A heavier mass is only rough, and the interpolation's noise can make it far too light.", "Coordinates of k are in the reciprocal axes of the conventional cell."], "caution": "Some of these results are doubtful; see the notes after them.", "structure": {"cell": {"a": 4.509, "b": 5.692, "c": 7.313, "alpha": 112.78, "beta": 90.33, "gamma": 111.46}, "sites": [["Na", "2i", 0.0385, 0.0625, 0.2374], ["Na", "2i", 0.3188, 0.6225, 0.9119], ["O", "2i", 0.4701, 0.9055, 0.4262], ["F", "2i", 0.1558, 0.3266, 0.0624], ["F", "2i", 0.1915, 0.2612, 0.6052], ["F", "2i", 0.474, 0.9678, 0.7965]], "relaxed_in": "r²SCAN", "starting_structure": "a calculated one from the Alexandria database"}, "values": {"electron_mass_mₑ": 4.0, "electron_masses_by_direction_mₑ": {"at 2° from a": 1.4, "at 13° from c": 26, "at 13° from the normal to the ac plane": "over 50"}, "electron_density_of_states_mass_mₑ": 9.2, "effective_density_of_conduction_states_at_300_K_per_cm3": 7e+20, "conduction_bottom_at": "near k = (0.5, −0.35, 0.1)", "distance_to_the_next_conduction_band_eV": 0.52, "hole_mass_mₑ": 24, "hole_masses_by_direction_mₑ": {"at 8° from b": 10, "at 8° from the normal to the bc plane": 49, "at 7° from the normal to the ab plane": "over 50"}, "hole_density_of_states_mass_mₑ": 17, "effective_density_of_valence_states_at_300_K_per_cm3": 1.7e+21, "valence_top_at": "Γ", "distance_to_the_next_valence_band_eV": 0.05}, "ground_state": {"method": "r²SCAN", "program": "dft", "energy_above_hull_meV_per_atom": 76, "magnetic_order": "none"}, "notes_on_the_results": {"notes": ["Electrons, whose edge lies at a point near k = (0.5, −0.35, 0.1): 1.45 mₑ at 2° from a, 26.2 at 13° from c and 53 at 13° from the normal to the ac plane, with a harmonic mean of 4.02. Their density-of-states mass, with all bands and valleys, is 9.22 mₑ. At the edge's own wavevector, the next band lies 0.61 eV higher. Among the states within 0.1 eV of the edge, that vertical distance falls to about 0.52 eV.", "Holes, whose edge lies at Γ: 10.2 mₑ at 8° from b, 49.1 at 8° from the normal to the bc plane and 230 at 7° from the normal to the ab plane, with a harmonic mean of 24.4. Their density-of-states mass, with all bands and valleys, is 16.6 mₑ. At the edge's own wavevector, the next band lies 0.12 eV lower. Among the states within 0.1 eV of the edge, that vertical distance falls to about 0.05 eV.", "HSE06 puts the conduction bottom at zone-boundary point k = (0.5, −0.5, 0), so the electrons' masses may differ from these.", "The gap of these bands, 0.52 eV, is well under HSE06's with spin–orbit coupling, 1.43, so their edges may be other states than the real ones, or have other shapes.", "The remaining notes are on the crystal's structure and ground state.", "At its size, the gap in r²SCAN is typically 20 to 40% too narrow, by our tests, and can be under half the real one."], "on_the_method": {"known_error": "We have no test on bands as narrow as its electrons' and holes', whose masses depend strongly on the functional, and whose real carriers often hop as small polarons."}}, "run_times": {"this_property": ["r²SCAN single point with band energies, 6 runs (12 atoms, 168 k-points): from 7 s (bands at 44 k-points) to 18 s (bands at 320 k-points) on 16 vCPUs (Intel Xeon), summing to 80 s.", "BoltzTraP2, band interpolation and Boltzmann transport (12 atoms, 7 bands, 481 irreducible k-points): 11 s on 4 vCPUs (AMD EPYC).", "Together these used 22 vCPU-minutes."]}}